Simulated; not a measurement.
{"material": "perovskite CaTiO₃ with 1 In for Ti and 1 Nb for Ti in 8 formula units, in the lowest arrangement found, stress-free", "wanted": "its permittivity, soft modes and gap, as a capacitor's dielectric", "series": ["perovskite ATiO₃ with 1 In for Ti and 1 Nb for Ti in 8 formula units, in the lowest arrangement found, stress-free: A changes", "perovskite CaTiO₃ with 1 M for Ti and 1 Nb for Ti in 8 formula units, in the lowest arrangement found, stress-free: M changes", "perovskite CaTiO₃ with 1 In for Ti and 1 M for Ti in 8 formula units, in the lowest arrangement found, stress-free: M changes", "perovskite CaTiO₃ with 1 In for Ti in 8 formula units, made neutral, in the lowest arrangement found, stress-free: what makes it neutral changes"], "method": "Plane-wave PAW DFT in VASP 6.6.1 (a patched build, r10), at 0 K and without spin, in a neutral periodic cell, Ca₈Ti₆InNbO₂₄. It has a cutoff of 600 eV, mostly the GW potentials, a correction for Pulay stress, and 8 k-points, moved a quarter of a step off Γ. The learned potential PET-MAD relaxed all 3 distinct arrangements of the added and missing atoms. It then searched for distortions from 40 shaken starts, and PBEsol relaxed its lowest 3 minima and went on from the lowest. As the cell repeats, its added Nb and In atoms form endless rows of sites under 4 Å apart. Each functional relaxed the atoms and the lattice itself, and went on downhill wherever a vibration at Γ was unstable, alone or with a strain, whose stiffness was taken from the learned potential. So only distortions with this cell's period were tried. Force constants are by central differences: along all 117 directions in PBEsol, and along the soft and polar ones (17 in r²SCAN+rVV10 and 24 in the LDA) in the others, with PBEsol's between the rest. Optical permittivities and Born charges are by perturbation theory, which VASP doesn't have for meta-GGAs. So each permittivity that is labelled r²SCAN+rVV10 has that functional's structure and forces, but PBEsol's optical part and Born charges on that structure. For fields of 1 MV/cm, the atoms are relaxed at fixed strain under the field's forces on their zero-field Born charges, with the symmetry that the field leaves. Gaps are on a finer mesh through Γ. A hybrid's is for the r²SCAN+rVV10 structure, as PBEsol's gap there plus the hybrid's change from it on a coarse mesh. The dielectric-dependent hybrid is PBE0 with its share of exact exchange set to 1 over PBEsol's mean optical permittivity there.", "definitions": "Permittivities are relative and at fixed strain, for one domain with classical ions at 0 K, and have no part from moving walls, hopping defects or carriers. a, b and c are the conventional axes of the ideal perovskite structure, as this cell deforms them. Where it shears them, values along a, b and c are along the three perpendicular directions that lie nearest to them. A mean is a third of the trace. A numerical range is for every force constant being 0.1 eV/Å² stiffer or softer, and a permittivity is given as over a value where a direction that carries a dipole is too flat to resolve. The permittivity between two fields is the change in electric displacement over the change in field, each applied to the relaxed cell. An axis's soft mode is the lowest transverse vibration that gives at least a tenth of the ions' permittivity along it, or else the one that gives most. Where several give about a tenth, a slight change in the forces can change which that is. A negative frequency is an imaginary one. A polar distortion is one that allows a polarisation which the ions on their ideal sites wouldn't, and may be only a dopant's off-centring. Shifts are from the nearest ideal sites, less the anions' mean shift. Their polarisation has no part from the electrons, and includes that of the atoms that move around a dopant or vacancy, which isn't ferroelectricity. Space groups hold within 0.012 Å, and coordinations are Hoppe's effective ones. A cell's framework is the bonds of the cations on Ti's sites, up to 1.3 times each one's mean length. The cell counts as its phase while it keeps most of the ideal framework's bonds, gains few others, and keeps roughly its shape, so it may be tilted, distorted, or rebuilt around a dopant.", "known_errors": ["Against measurements, where the first method is judged by marks that were set beforehand. In these checks alone, a cell with any polar distortion counts as having a 1/ε of 0, since none of the measured crystals is ferroelectric.", "1/ε of titanates and KTaO₃ at room temperature, in r²SCAN+rVV10, PBEsol and the LDA: 5 values are off by a mean 46%, 61% and 32%, or with signs −43%, −61% and −12% (mark 20%). That misses. Scored again afterwards, with each polar cell's own permittivity: 5 values are off by a mean 36%, 42% and 32%, or with signs −33%, −41% and −12%.", "1/ε of rutile, titanates and BaZrO₃ under 50 K, in r²SCAN+rVV10, PBEsol and the LDA: 6 values are off by a mean 32%, 49% and 31%, or with signs −27%, −49% and −2.7% (mark 20%). That misses.", "1/ε between undoped oxides or their axes, in r²SCAN+rVV10, PBEsol and the LDA: 20 changes are off by 23%, 24% and 26% of their mean size (mark 50%); the sign is right in 20, 20 and 20 of 20 (mark 80%). That passes. Scored again afterwards, with each polar cell's own permittivity: 20 changes are off by 24%, 26% and 26% of their mean size; the sign is right in 20, 19 and 20 of 20.", "1/ε with doping or alloying, in rutile, perovskites and MgO, where Al in rutile has only a sign, in r²SCAN+rVV10, PBEsol and the LDA: 7 changes are off by 132%, 122% and 136% of their mean size (mark 50%); the sign is right in 8, 5 and 7 of 10 (mark 80%). That misses. Scored again afterwards, with each polar cell's own permittivity: 7 changes are off by 62%, 72% and 63% of their mean size; the sign is right in 8, 6 and 7 of 10.", "Whether a crystal, alloy or strained film is ferroelectric when cold, in r²SCAN+rVV10, PBEsol and the LDA: it's right in 17, 15 and 17 of 19 (mark 80%). That passes.", "SrTiO₃'s permittivity between ±1 MV/cm at room temperature, from a fit that is probably extrapolated, and which of two directions in rutile a field lowers more, in r²SCAN+rVV10, PBEsol and the LDA: 1 value is off by 39%, 54% and 17%, or with signs 39%, 54% and 17% (mark 30%); the sign is right in 1, 1 and 1 of 1 (mark 100%). That misses.", "Undoped oxides' soft modes at room temperature, in r²SCAN+rVV10, PBEsol and the LDA: 11 values are off by a mean 17%, 27% and 15%, or with signs −14%, −27% and −9% (mark 15%). That misses.", "Undoped oxides' lattice constants at room temperature, in r²SCAN+rVV10, PBEsol and the LDA: 12 values are off by a mean 0.2%, 0.3% and 1.2%, or with signs −0.2%, −0.3% and −1.2% (mark 0.5%). That passes.", "Undoped oxides' optical permittivity, which for the first method is PBEsol's on its structure, in r²SCAN+rVV10, PBEsol and the LDA: 7 values are off by a mean 15%, 16% and 15%, or with signs 15%, 16% and 15% (mark 10%). That misses.", "Undoped oxides' gaps, mostly optical ones, in HSE06, the dielectric-dependent hybrid, r²SCAN+rVV10, PBEsol and the LDA: 18 values are off by a mean 8%, 6%, 29%, 42% and 40%, or with signs −2.6%, 3.0%, −29%, −42% and −40% (mark 10%); 11 changes are off by 38%, 20%, 38%, 48% and 43% of their mean size (mark 50%); the sign is right in 10, 11, 10, 9 and 10 of 11 (mark 80%). That passes.", "Undoped CaTiO₃'s permittivity in r²SCAN+rVV10 is about 290 to 590 along its axes, against a measured 170 at room temperature (quoted by Železný and others).", "A ferroelectric cell's permittivity is that of one frozen domain. So a dopant or strain that makes it more polar can lower it here, and yet raise it at room temperature, by bringing the Curie point nearer. No such permittivity has a check against measurements.", "A finer k-mesh moved a soft mode's force constant by up to 0.1 eV/Å² in rutile, anatase and SrTiO₃, which is about 3% of a permittivity of 100, and 30% of one of 1,000. Equivalent axes can differ by as much. Four cases were repeated whole on finer meshes, which moved their gaps by under 1%.", "In the first 63 repeats in Quantum ESPRESSO, with other potentials, PBEsol's 1/ε differed by a median 3%. Soft crystals differed more: KTaO₃'s permittivity was about 330 here and 2,500 there, and BaO's 109 and 75.", "A doped cell is one arrangement, and not an average over them. So the arrangement, and the cell's shape, can decide the sign of a change, and of a trend with the share.", "The learned potential slightly favours polar forms. Of the first 135 cells that were searched again from another seed, two ended lower, by 1 and 4 meV per formula unit. "], "doubts": ["Some of these results are doubtful; see the notes after them."], "static_permittivity_along_a_b_c": {"r²SCAN+rVV10": [151, 94.9, 208], "PBEsol": [118, 96.5, 206], "LDA": [225, 96.4, 164]}, "mean_static_permittivity": {"r²SCAN+rVV10": 151, "PBEsol": 140, "LDA": 162}, "principal_static_permittivities": {"r²SCAN+rVV10": [82.0, 147, 224], "PBEsol": [81.3, 118, 221], "LDA": [89.5, 152, 243]}, "optical_permittivity_along_a_b_c": {"PBEsol on the r²SCAN+rVV10 structure": [5.71, 5.65, 5.75], "PBEsol": [5.67, 5.62, 5.72], "LDA": [5.81, 5.77, 5.81]}, "along c (the most polarisable axis in PBEsol)": {"static_permittivity's_numerical_range": {"r²SCAN+rVV10": [185, 240], "PBEsol": [182, 238], "LDA": [149, 185]}, "permittivity_between_fields_of_±1_MV_per_cm": {"r²SCAN+rVV10": 156, "PBEsol": 163, "LDA": 128}, "polarisation_gained_in_each_field_uC_per_cm2": {"r²SCAN+rVV10": [16.86, 10.58], "PBEsol": [18.2, 10.53], "LDA": [12.42, 10.09]}, "energy_stored_in_each_field_J_per_cm3": {"r²SCAN+rVV10": [5.81, 4.43], "PBEsol": [6.48, 4.42], "LDA": [5.29, 4.48]}}, "soft_mode_along_a_b_c_per_cm": {"r²SCAN+rVV10": [73, 69, 69], "PBEsol": [76, 68, 68], "LDA": [58, 92, 58]}, "its_share_of_the_ions'_permittivity": {"r²SCAN+rVV10": [0.45, 0.11, 0.36], "PBEsol": [0.38, 0.18, 0.37], "LDA": [0.28, 0.1, 0.14]}, "the_cell's_lowest_and_highest_optical_vibration_per_cm": {"PBEsol": [68, 805]}, "gap_eV": {"r²SCAN+rVV10": 2.55, "PBEsol": 2.21, "LDA": 2.06, "HSE06": 3.65, "dielectric-dependent hybrid": 3.73}, "dielectric-dependent_hybrid's_share_of_exact_exchange": 0.175, "space_group": {"r²SCAN+rVV10": "P1, with a polar distortion", "PBEsol": "P1, with a polar distortion", "LDA": "P1, with a polar distortion"}, "a_b_c_A": {"r²SCAN+rVV10": [3.855, 3.863, 3.837], "PBEsol": [3.853, 3.862, 3.831], "LDA": [3.812, 3.817, 3.794]}, "angles_deg": {"r²SCAN+rVV10": [89.9, 89.8, 88.7], "PBEsol": [89.9, 89.8, 88.6], "LDA": [89.9, 89.8, 88.4]}, "volume_per_formula_unit_A3": {"r²SCAN+rVV10": 57.13, "PBEsol": 56.98, "LDA": 55.19}, "mean_polar_shift_of_Ti_along_a_b_c_A": {"r²SCAN+rVV10": [-0.042, 0.068, -0.019], "PBEsol": [-0.052, 0.075, -0.023], "LDA": [-0.019, 0.049, -0.01]}, "polarisation_of_the_ions'_shifts_by_formal_charges_uC_per_cm2": {"r²SCAN+rVV10": 9.3, "PBEsol": 10.7, "LDA": 5.9}, "mean_angle_at_the_anions_that_join_octahedra_deg": {"r²SCAN+rVV10": 151.7, "PBEsol": 151.2, "LDA": 150.6}, "what_explains_them_in_r²SCAN+rVV10": {"by_element": {"Ca": {"mean_bond_A": 2.451, "shortest_bond_A": 2.246, "coordination": 7.2, "largest_shift_A": 0.34, "mean_PBEsol_born_charge_along_a_b_c_e": [2.44, 2.49, 2.4]}, "Ti": {"mean_bond_A": 1.954, "shortest_bond_A": 1.862, "coordination": 5.8, "largest_shift_A": 0.12, "mean_PBEsol_born_charge_along_a_b_c_e": [6.38, 6.38, 6.54]}, "Nb": {"mean_bond_A": 1.974, "shortest_bond_A": 1.928, "coordination": 5.9, "largest_shift_A": 0.03, "mean_PBEsol_born_charge_along_a_b_c_e": [7.85, 6.51, 7.85]}, "In": {"mean_bond_A": 2.111, "shortest_bond_A": 2.102, "coordination": 6.0, "largest_shift_A": 0.01, "mean_PBEsol_born_charge_along_a_b_c_e": [4.06, 4.04, 4.0]}, "O": {"largest_shift_A": 0.62, "mean_PBEsol_born_charge_along_a_b_c_e": [-2.9, -2.87, -2.93]}}, "framework's_bonds": {"ideal": 48, "lost": 0, "new": 0}, "valence_edge": {"over_the_mean_potential_at_the_oxygen_cores_eV": 122.08, "elements'_shares": {"O": 0.87, "In": 0.08}}, "conduction_edge": {"over_the_mean_potential_at_the_oxygen_cores_eV": 124.63, "elements'_shares": {"Ti": 0.76, "Nb": 0.18, "O": 0.05}}}, "changes": {"from": "perovskite CaTiO₃, stress-free", "1000 over the mean static permittivity": {"r²SCAN+rVV10": 4.6, "PBEsol": 6.9, "LDA": 1.0, "methods_agree_on_the_sign": "yes", "note": "In PBEsol this change is only an estimate, since a direction in the cell that it's compared with is too flat to resolve. With a force constant of 0.02 eV/Å² there, 1000 over that cell's permittivity is 0.2, but it could be from 0 to 0.9."}, "the permittivity between fields of ±1 MV/cm along the most polarisable axis": {"r²SCAN+rVV10": -35.0, "PBEsol": -45.0, "LDA": -21.0, "methods_agree_on_the_sign": "yes"}, "the gap, in eV": {"r²SCAN+rVV10": -0.29, "PBEsol": -0.22, "LDA": -0.36, "HSE06": -0.32, "dielectric-dependent hybrid": -0.13, "methods_agree_on_the_sign": "yes"}}, "r²SCAN+rVV10_structure": {"cell_A": [[7.709, 0.087, 0.011], [0.087, 7.726, 0.005], [0.011, 0.005, 7.675]], "fractional_positions": {"Ca": "0.9728 0.9729 0.0047; 0.0099 0.0260 0.4910; 0.9646 0.4860 0.0040; 0.0229 0.5248 0.4940; 0.4737 0.9765 0.0062; 0.5312 0.0150 0.4958; 0.4894 0.4768 0.0077; 0.5268 0.5338 0.4961", "Ti": "0.2461 0.2605 0.2536; 0.2416 0.7598 0.2474; 0.7440 0.2493 0.2453; 0.7448 0.2578 0.7477; 0.7451 0.7530 0.2485; 0.7538 0.7604 0.7454", "Nb": "0.2482 0.2493 0.7501", "In": "0.2503 0.7483 0.7514", "O": "0.2231 0.3122 0.0024; 0.0023 0.2871 0.2923; 0.2112 0.9998 0.2020; 0.2775 0.1845 0.4997; 0.9990 0.2973 0.7068; 0.1996 0.0120 0.8107; 0.3138 0.7125 0.0156; 0.0005 0.7095 0.2039; 0.2908 0.4915 0.3008; 0.1898 0.7837 0.4866; 0.9870 0.6935 0.7944; 0.3059 0.4844 0.6940; 0.7990 0.2249 0.0012; 0.5027 0.2095 0.2092; 0.7901 0.9996 0.2845; 0.7024 0.2731 0.5010; 0.5033 0.1977 0.7932; 0.8018 0.9990 0.7146; 0.7183 0.7927 0.0022; 0.5042 0.7891 0.2950; 0.7125 0.4981 0.2156; 0.7841 0.7064 0.4972; 0.5144 0.7987 0.7025; 0.7016 0.4930 0.7858"}}, "notes_on_the_results": {"doubts": ["In r²SCAN+rVV10 a field of 1 MV/cm seems to switch the cell to another polarisation or form, which may even lie slightly lower, so the permittivity between the fields includes that jump, and may not be reversible.", "In r²SCAN+rVV10, PBEsol and the LDA the cell is polar, so its permittivity may be a frozen ferroelectric's, and far from that at room temperature."]}, "run_times": ["a search with the learned potential PET-MAD (40 atoms): 339 s on 16 vCPUs (AMD EPYC).", "PBEsol relaxation in VASP, 4 runs (40 atoms): 227 to 490 s each on 32 vCPUs (AMD EPYC, Intel Xeon).", "PBEsol forces on displaced atoms in VASP, 13 runs (40 atoms): 1,059 to 2,799 s each on 32 vCPUs (AMD EPYC, Intel Xeon).", "r²SCAN+rVV10 relaxation in VASP (40 atoms): 1,421 s on 32 vCPUs (AMD EPYC).", "PBEsol permittivity and Born charges by perturbation theory in VASP, 2 runs (40 atoms): 1,745 to 1,814 s each on 32 vCPUs (AMD EPYC, Intel Xeon).", "r²SCAN+rVV10 forces on displaced atoms in VASP, 6 runs (40 atoms): 984 to 1,533 s each on 32 vCPUs (AMD EPYC, Intel Xeon).", "r²SCAN+rVV10 relaxation under constant forces in VASP, 6 runs (40 atoms): 676 to 1,960 s each on 32 vCPUs (AMD EPYC, Intel Xeon).", "r²SCAN+rVV10 levels on a fine mesh in VASP (40 atoms): 1,112 s on 32 vCPUs (AMD EPYC).", "PBEsol relaxation under constant forces in VASP, 2 runs (40 atoms): 412 to 1,057 s each on 32 vCPUs (AMD EPYC, Intel Xeon).", "PBEsol levels on a fine mesh in VASP, 2 runs (40 atoms): 644 to 656 s each on 32 vCPUs (AMD EPYC).", "LDA relaxation in VASP (40 atoms): 466 s on 32 vCPUs (AMD EPYC).", "LDA forces on displaced atoms in VASP, 4 runs (40 atoms): 306 to 1,888 s each on 32 vCPUs (AMD EPYC).", "LDA permittivity and Born charges by perturbation theory in VASP (40 atoms): 1,796 s on 32 vCPUs (AMD EPYC).", "LDA relaxation under constant forces in VASP, 2 runs (40 atoms): 655 to 705 s each on 32 vCPUs (AMD EPYC).", "LDA levels on a fine mesh in VASP (40 atoms): 655 s on 32 vCPUs (AMD EPYC).", "HSE06 single point in VASP (40 atoms): 920 s on 32 vCPUs (AMD EPYC).", "dielectric-dependent hybrid single point in VASP (40 atoms): 866 s on 32 vCPUs (AMD EPYC)."]}